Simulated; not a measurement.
{"formula": "Zn3Al2SeS5", "space_group": "R3", "property": "piezoelectric response", "method": {"name": "r²SCAN, from the Berry phases and stresses of strained cells, the Born charges and the vibrations at Γ, at 0 K", "program": "dft", "known_error": "In our tests of r²SCAN on three crystals like wurtzite, d₃₃ was 2 to 20% from the measured one, and a soft crystal's coefficients, or those whose electrons' and atoms' parts largely cancel, can be much further off."}, "notes": ["The coefficients are the independent ones of one domain, in Voigt's notation, with x along a and y in the plane of a and b. e is for a held strain, and d for a free crystal. Both change sign in the inverted crystal.", "The remaining notes are on the crystal's structure and ground state.", "The gap in r²SCAN is typically 20 to 30% too narrow, by our tests."], "caution": "Some of these results are doubtful; see the notes after them.", "values": {"largest_longitudinal_e_C_per_m2": 0.15, "largest_longitudinal_d_pC_per_N": 2.2, "largest_shear_d_pC_per_N": 4.9, "size_of_hydrostatic_d_pC_per_N": 0.6, "largest_longitudinal_g_mV_m_per_N": 30.5, "largest_thickness_coupling_k2_percent": 0.3, "largest_shear_thickness_coupling_k2_percent": 0.9, "largest_clamped_film_e31f_C_per_m2": 0.2, "largest_harvesting_figure_GPa": 0.56, "e_C_per_m2": {"e11": 0.01, "e14": 0.02, "e15": -0.13, "e22": -0.01, "e31": -0.09, "e33": 0.15}, "d_pC_per_N": {"d11": 0.2, "d14": 0.9, "d15": -4.9, "d22": -0.1, "d31": -1.2, "d33": 1.8}, "elastic_constants_GPa": {"C11": 86.2, "C12": 33.3, "C13": 31.3, "C33": 125, "C44": 27.2, "C14": 0.2, "C15": -0.6}}, "structure": {"cell": {"a": 6.637, "c": 18.379}, "sites": [["Zn", "9b", 0.0062, 0.3238, 0], ["Al", "3a", 0, 0, 0.165], ["Al", "3a", 0, 0, 0.5028], ["Se", "3a", 0, 0, 0.9435], ["S", "3a", 0, 0, 0.2894], ["S", "3a", 0, 0, 0.6277], ["S", "9b", 0.0244, 0.336, 0.1271]], "relaxed_in": "r²SCAN", "starting_structure": "a calculated one, made by putting other elements into a structure from the Materials Project or the Crystallography Open Database and relaxing it with the learned potential PET-OMat"}, "ground_state": {"method": "r²SCAN", "program": "dft", "energy_above_hull_meV_per_atom": 28, "magnetic_order": "none"}, "notes_on_the_results": {"notes": ["The longitudinal e is largest in size along c, at +0.15 C/m². Of that, −0.60 comes from the electrons with the atoms held, and +0.75 from the atoms' shifts.", "A plate's most nearly longitudinal thickness vibration has a coupling k² of up to 0.3%, with the plate's normal along c. Along it, the static permittivity with the cell held is 8.3, and the stiffness against stretching is 125 GPa. A shear thickness vibration's k² is up to 0.9%, with the normal along (x, y, z) = (0.61, 0.79, 0.00). Its motion is along (x, y, z) = (−0.08, 0.05, 1.00), with an e of 0.13 C/m² in size and a stiffness at zero field of 27.2 GPa. The static permittivity along that normal is 8.0.", "In a film that its substrate holds in the plane, the transverse coefficient e₃₁,f, which is the charge on its faces for a stretch in the plane, is up to 0.20 C/m² in size, with the film's normal along (x, y, z) = (0.00, −0.89, 0.45). With that normal, e₃₁,f is +0.20 C/m² for a stretch along (x, y, z) = (0.11, 0.44, 0.89), against −0.01 for one across that. Of the +0.20, −0.53 comes from the electrons with the atoms held, and +0.73 from the atoms' shifts. The harvesting figure e₃₁,f²/ε is up to 0.56 GPa, with the normal along (x, y, z) = (0.00, −0.89, 0.45), where the film's relative permittivity is 8.1.", "In size, the largest longitudinal d is 2.2 pC/N, along (x, y, z) = (0.29, 0.82, 0.49). The largest voltage coefficient g of a plate with electrodes on its faces, which is d over the free crystal's permittivity, both along its normal, is 30.5 mV m/N, along (x, y, z) = (0.29, 0.82, 0.49). The largest shear coefficient of any cut is 4.9 pC/N in size, with the field along (x, y, z) = (0.00, −1.00, 0.00), and the shear in a plane that contains the field. The hydrostatic coefficient, which is the polarisation that an equal pressure on all sides gives, is 0.6 pC/N in size. For a field along the polar axis, in whichever sense gives the larger result, the least of the three principal strain coefficients is −1.2 pC/N.", "The electrons' and the atoms' parts largely cancel, so e and the figures that follow from it are rough."]}, "run_times": {"this_property": ["r²SCAN DFPT Γ-point phonons, permittivity and Born charges with their ground state (11 atoms, 4×4×4 k-mesh, further k-points of its own for the field's response): 40 s on 16 vCPUs (AMD EPYC).", "r²SCAN single point with Berry-phase polarisation, 5 runs (11 atoms, 4×4×4 k-mesh): 12 to 20 s each on 4 vCPUs (AMD EPYC), summing to 82 s.", "Together these used 16 vCPU-minutes."]}}